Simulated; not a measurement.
{"formula": "La3InGa2", "space_group": "P4/mmm", "property": "orbital make-up of the electronic states", "method": {"name": "r²SCAN, with Löwdin's projections of the states", "program": "our DFT code", "known_error": "In our tests on 61 crystals, our DFT code and VASP agreed within 0.05 eV on a centre and 1 point on a share nine times in ten, but another choice of orbitals often changes a share by 10 to 60% of itself, and typically moves a centre by 0.1 eV, or by 0.3 for an early metal's d and 0.7 for a metal's p."}, "notes": ["Our DFT code projects the states on free atoms' orbitals, made orthogonal by Löwdin's method, and our own script averages over energy, so counts and shares are approximate.", "A shell's centre is the mean energy of the middle 80% of its filled states, over all its element's atoms, and its marks are the means around their 10% and 90% points. Its count includes its share of the bonds, so a formally empty shell has one too.", "Energies are from the Fermi level, and states are counted down to −12 eV, or −17 for La 5d, In 5s, In 5p, Ga 4s and Ga 4p. A shell may have gaps between its marks, so its centre is a mean and needn't be a level. Weight in a distant band can pull a mark far out, and the centre too.", "Densities of states are of both spins, and are converged to about 5%, except beside narrow peaks and in dips. Those at the Fermi level are averaged over about 0.1 eV, so beside a steep edge they take in its tail.", "The rest of the states lies in shells that aren't named, such as most elements' outer s, or in no orbital, as between the atoms. Most metals' empty p shells aren't projected on, so their neighbours' counts and shares take in part of that weight.", "The d shell of La is wide enough to take in part of the neighbours' states, so its weight in the filled states and at the Fermi level can be too high.", "The f shell of La is empty in the free atom, so its count is mixed in from other states, and its weight in the filled states and at the Fermi level depends much on the projection.", "These states are calculated without spin–orbit coupling, which would split In 5p."], "structure": {"cell": {"a": 3.824, "c": 11.567}, "sites": [["La", "1a", 0, 0, 0], ["La", "2g", 0, 0, 0.3202], ["In", "1d", 0.5, 0.5, 0.5], ["Ga", "2h", 0.5, 0.5, 0.1602]], "relaxed_in": "r²SCAN", "starting_structure": "a calculated one from the Alexandria database"}, "values": {"filled_shells": {"La 5d": {"electrons_per_atom": 2.2, "centre_eV": -1.88, "lower_mark_eV": -5.7, "upper_mark_eV": -0.3}, "La 4f": {"electrons_per_atom": 0.2, "centre_eV": -1.03, "lower_mark_eV": -3.5, "upper_mark_eV": -0.2}, "In 5s": {"electrons_per_atom": 1.2, "centre_eV": -5.34, "lower_mark_eV": -6.2, "upper_mark_eV": -3.4}, "In 5p": {"electrons_per_atom": 1.9, "centre_eV": -1.45, "lower_mark_eV": -3.7, "upper_mark_eV": -0.4}, "Ga 4s": {"electrons_per_atom": 1.2, "centre_eV": -5.92, "lower_mark_eV": -6.6, "upper_mark_eV": -4.3}, "Ga 4p": {"electrons_per_atom": 1.9, "centre_eV": -1.47, "lower_mark_eV": -3.2, "upper_mark_eV": -0.4}}, "states_at_the_fermi_level_per_eV_per_atom": 0.44, "mean_states_per_eV_per_atom_in_ranges_from_the_fermi_level": {"−1.5 to 0 eV": 0.74, "−0.3 to 0 eV": 0.6, "0 to 0.3 eV": 0.39, "0 to 1.5 eV": 1.11}, "shares_at_the_fermi_level_percent": {"La 5d": 59, "Ga 4p": 18, "In 5p": 9, "La 4f": 7, "Ga 4s": 3, "In 5s": 1, "the rest": 3}, "states_at_the_fermi_level_per_eV_per_atom_of_its_element": {"La 5d": 0.52, "La 4f": 0.066, "In 5s": 0.034, "In 5p": 0.23, "Ga 4s": 0.035, "Ga 4p": 0.24}}, "ground_state": {"method": "r²SCAN", "program": "our DFT code", "energy_above_hull_meV_per_atom": 56, "magnetic_order": "none"}, "notes_on_the_results": {"notes": ["Within 1.5 eV of the Fermi level the density of states, per eV and atom and averaged over about 0.1 eV, is highest (2.01) at +0.90 eV. Within 1.5 eV of the Fermi level it is lowest (0.33) at +0.30 eV."]}, "run_times": {"this_property": ["Our DFT code, r²SCAN single point with density of states (6 atoms, 243 k-points, 1,734-point k-mesh for the density of states): 24 s on 4 vCPUs (AMD EPYC)."]}}